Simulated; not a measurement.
{"formula": "Ca2Y2Au3", "space_group": "R-3m", "property": "electric field gradients and quadrupole couplings", "method": {"name": "r²SCAN", "program": "dft", "known_error": "These runs use's own PAW data, which differ from the ground state's."}, "notes": ["The gradients are for atoms at rest. Vzz is the tensor's principal value of largest size. A coupling is the size of eQVzz/h, for the isotope's tabulated quadrupole moment Q (Stone, IAEA, INDC(NDS)-0833, 2021). A site's number counts its element's sites in the structure's order.", "Spin–orbit coupling is left out, which can move the gradients at and beside Au. In our tests it moved some heavy elements' by next to nothing, and Bi's in Bi₂Se₃ by over half."], "caution": "Some of these results are doubtful; see the notes after them.", "structure": {"cell": {"a": 5.057, "c": 24.834}, "sites": [["Ca", "6c", 0, 0, 0.3733], ["Y", "6c", 0, 0, 0.123], ["Au", "3a", 0, 0, 0], ["Au", "6c", 0, 0, 0.2402]], "relaxed_in": "r²SCAN", "starting_structure": "a calculated one from the Alexandria database"}, "values": {"sites": {"Ca": {"Vzz_1e21_V_per_m2": 1.63, "asymmetry": 0.0, "isotope": "43Ca", "quadrupole_coupling_size_MHz": 1.61, "highest_NQR_line_MHz": 0.345}, "Y": {"Vzz_1e21_V_per_m2": -3.83, "asymmetry": 0.0}, "Au1": {"Vzz_1e21_V_per_m2": -0.89, "asymmetry": 0.0, "Vzz_axis": "along c (towards a neighbouring Y)", "isotope": "197Au", "quadrupole_coupling_size_MHz": 11.8, "highest_NQR_line_MHz": 5.92}, "Au2": {"Vzz_1e21_V_per_m2": 8.23, "asymmetry": 0.0, "Vzz_axis": "along c (towards a neighbouring Y)", "isotope": "197Au", "quadrupole_coupling_size_MHz": 109, "highest_NQR_line_MHz": 54.5}}}, "ground_state": {"method": "r²SCAN", "program": "dft", "energy_above_hull_meV_per_atom": 97, "magnetic_order": "none"}, "notes_on_the_results": {"notes": ["By Löwdin's projections in the DFT code, Au1's d orbitals hold 9.65 electrons, and dxy + dx²−y² − (dxz + dyz)/2 − dz² is +0.02, with z along the axis of Vzz; Au2's d orbitals hold 9.60 electrons, and dxy + dx²−y² − (dxz + dyz)/2 − dz² is 0.00, with z along the axis of Vzz. These counts move charge from anions to cations, so they compare only between sites with like neighbours, and to about 0.03 electron. A positive imbalance makes Vzz more positive, but uneven p orbitals, which aren't counted, often outweigh it.", "The gradient at Au1 and Au2 is less sure than the known error says. Those of linear gold(I) were 11 to 38% too small, and those of square-planar gold(III) up to 1.9 mm/s off, most of all where the measured one is near zero.", "At Ca and Y, a coarser mesh of k-points may change the gradient by up to a quarter, or by 0.04 × 10²¹ V/m² where it is small."]}, "run_times": {"this_property": ["r²SCAN single point with electric field gradients (7 atoms, 2,048 k-points): 2.4 min on 4 vCPUs (Intel Xeon).", "r²SCAN single point with electric field gradients on a coarser k-mesh as a check (7 atoms, 1,323 k-points): 48 s on 4 vCPUs (Intel Xeon).", "r²SCAN single point (7 atoms, 500 k-points): 23 s on 4 vCPUs (Intel Xeon).", "Together these used 14 vCPU-minutes."]}}